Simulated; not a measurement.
{"formula": "Ti2InC", "space_group": "P6_3/mmc", "property": "the optical frequencies, with the atoms that move in each", "method": {"name": "lattice dynamics at Γ, starting from the crystal as relaxed in B3LYP", "program": "our DFT code", "run_in": "B3LYP", "as_run": ["Our DFT code calculated the vibrations at Γ from displacements in B3LYP, for the relaxed crystal. No second code here has checked a metal's vibrations in a hybrid."], "in_general": "The harmonic frequencies at the zone centre of the primitive cell are calculated in the ground state's own method and magnetic order, for a metal or an insulator. They leave out the longitudinal shift, anharmonicity and the rest of the zone, so they can't show that a crystal is stable. Against 15 or more crystals' measurements, r²SCAN's and HSE06's highest frequency was typically 2 or 3% off, more if soft. Our DFT code gives the force constants, or VASP the forces on displaced atoms, from which our own scripts take them. The scripts impose the crystal's symmetry and the acoustic sum rule, and find the modes."}, "notes": ["Our DFT code calculated the vibrations at Γ from displacements in B3LYP, for the relaxed crystal. No second code here has checked a metal's vibrations in a hybrid."], "values": {"lowest_optical_vibration_at_Γ_in_cm⁻¹": 63, "highest_vibration_at_Γ_without_the_longitudinal_shift_in_cm⁻¹": 615}, "structure": {"cell": {"a": 3.153, "c": 14.224}, "sites": [["Ti", "4f", "1/3", "2/3", 0.5773], ["In", "2c", "1/3", "2/3", 0.25], ["C", "2a", 0, 0, 0]], "relaxed_in": "B3LYP", "starting_structure": "a calculated one from the Materials Project"}, "notes_on_the_results": {"notes": ["Optical vibrations at Γ in cm⁻¹, each with the element that has the largest share of its kinetic energy: 63 (×2, 100% In), 81 (×2, 90% Ti), 92 (×2, 48% In), 124 (98% In), 137 (90% Ti), 189 (48% In), 254 (×2, 100% Ti), 258 (×2, 100% Ti), 374 (100% Ti), 380 (98% Ti), 569 (90% C), 580 (90% C), 611 (×2, 89% C), 615 (×2, 90% C).", "Each element's frequency in cm⁻¹, if one of its atoms moved in every primitive cell, all in step, with the other atoms held, as a root mean square over sites and directions: Ti 262, In 93 and C 569. That leaves out the forces between an atom and its own copies, the nearest 3.2 Å away, so an atom that moved alone could be far faster. The root mean square of all the frequencies at Γ, with the three acoustic ones as zero, is 343 cm⁻¹."]}, "run_times": {"this_calculation": ["Our DFT code, B3LYP finite-difference Γ-point phonons with their ground state (8 atoms, 1,024 k-points): 13 min on 32 vCPUs (AMD EPYC).", "Our DFT code, r²SCAN single point with band energies (8 atoms, 441 k-points, bands at 164 k-points): 12 s on 4 vCPUs (AMD EPYC).", "Together these used 7.2 vCPU-hours."]}}